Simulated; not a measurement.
{"series": "Displacing N, bonded to 3 B, in BN (hexagonal BN structure)", "what_changes": "the kick's direction (indexed in hexagonal axes)", "about": "These values are gathered from the members' own records, and the series may have further members that aren't given here. A pair of members is compared in the methods that have both. The methods disagree on it if two put it in opposite orders, each by more than any stated margin, and it's otherwise too close to tell if one is within that margin. Signs are counted likewise. A percentage is null where the mean size is within the margin. Agreement between methods doesn't show that they're right.", "quantities": [{"quantity": "the threshold displacement energy for any lasting damage, in eV", "methods_and_checks": ["Molecular dynamics in r²SCAN, in VASP, from rest, in cells of about 140 to 200 atoms. The damage may be among any of the crystal's elements, and not only the struck one. In crystals of this sort these thresholds haven't been checked against measurements. In oxides, the same method's least thresholds for O came out 60% and 72% under two measured ones."], "members": [{"member": "about 3° off [0 0 0 1], 88° from pointing at a bonded neighbour", "note": "This is the bulk crystal, in which the next layer stops an atom that would leave a monolayer.", "r²SCAN": 31.1}, {"member": "about 3° off [1 1 −2 0], 33° from pointing at a bonded neighbour", "note": "This is the bulk crystal, in which the next layer stops an atom that would leave a monolayer.", "r²SCAN": 31.1}, {"member": "about 3° off [1 0 −1 0], 57° from pointing at a bonded neighbour", "note": "This is the bulk crystal, in which the next layer stops an atom that would leave a monolayer.", "r²SCAN": 31.1}, {"member": "about 3° off [−1 0 1 0], 3° from pointing at a bonded neighbour", "note": "This is the bulk crystal, in which the next layer stops an atom that would leave a monolayer.", "r²SCAN": 84.8}, {"member": "random direction 1, along [1 −0.55 −0.45 −0.43], 45° from pointing at a bonded neighbour", "note": "This is the bulk crystal, in which the next layer stops an atom that would leave a monolayer.", "r²SCAN": 23.7}, {"member": "random direction 2, along [0.76 −1 0.24 −0.22], 24° from pointing at a bonded neighbour", "note": "This is the bulk crystal, in which the next layer stops an atom that would leave a monolayer.", "r²SCAN": 31.1}, {"member": "random direction 3, along [−0.1 −0.52 0.62 1], 77° from pointing at a bonded neighbour", "note": "This is the bulk crystal, in which the next layer stops an atom that would leave a monolayer.", "r²SCAN": 23.7}, {"member": "random direction 4, along [1 −0.27 −0.73 −0.74], 64° from pointing at a bonded neighbour", "note": "This is the bulk crystal, in which the next layer stops an atom that would leave a monolayer.", "r²SCAN": 28.4}, {"member": "random direction 5, along [0 −1 1 0.32], 63° from pointing at a bonded neighbour", "note": "This is the bulk crystal, in which the next layer stops an atom that would leave a monolayer.", "r²SCAN": 23.7}, {"member": "random direction 6, along [0.16 −1 0.84 0.47], 60° from pointing at a bonded neighbour", "note": "This is the bulk crystal, in which the next layer stops an atom that would leave a monolayer.", "r²SCAN": 23.7}]}, {"quantity": "the threshold displacement energy for a vacancy and an interstitial, in eV", "methods_and_checks": ["Molecular dynamics in r²SCAN, in VASP, from rest, in cells of about 140 to 200 atoms. The damage may be among any of the crystal's elements, and not only the struck one. In crystals of this sort these thresholds haven't been checked against measurements. In oxides, the same method's least thresholds for O came out 60% and 72% under two measured ones."], "members": [{"member": "about 3° off [0 0 0 1], 88° from pointing at a bonded neighbour", "note": "This is the bulk crystal, in which the next layer stops an atom that would leave a monolayer.", "r²SCAN": 31.1}, {"member": "about 3° off [1 1 −2 0], 33° from pointing at a bonded neighbour", "note": "This is the bulk crystal, in which the next layer stops an atom that would leave a monolayer.", "r²SCAN": 31.1}, {"member": "about 3° off [1 0 −1 0], 57° from pointing at a bonded neighbour", "note": "This is the bulk crystal, in which the next layer stops an atom that would leave a monolayer.", "r²SCAN": 31.1}, {"member": "about 3° off [−1 0 1 0], 3° from pointing at a bonded neighbour", "note": "This is the bulk crystal, in which the next layer stops an atom that would leave a monolayer.", "r²SCAN": 84.8}, {"member": "random direction 1, along [1 −0.55 −0.45 −0.43], 45° from pointing at a bonded neighbour", "note": "This is the bulk crystal, in which the next layer stops an atom that would leave a monolayer.", "r²SCAN": 23.7}, {"member": "random direction 2, along [0.76 −1 0.24 −0.22], 24° from pointing at a bonded neighbour", "note": "This is the bulk crystal, in which the next layer stops an atom that would leave a monolayer.", "r²SCAN": 31.1}, {"member": "random direction 3, along [−0.1 −0.52 0.62 1], 77° from pointing at a bonded neighbour", "note": "This is the bulk crystal, in which the next layer stops an atom that would leave a monolayer.", "r²SCAN": 23.7}, {"member": "random direction 4, along [1 −0.27 −0.73 −0.74], 64° from pointing at a bonded neighbour", "note": "This is the bulk crystal, in which the next layer stops an atom that would leave a monolayer.", "r²SCAN": 28.4}, {"member": "random direction 5, along [0 −1 1 0.32], 63° from pointing at a bonded neighbour", "note": "This is the bulk crystal, in which the next layer stops an atom that would leave a monolayer.", "r²SCAN": 23.7}, {"member": "random direction 6, along [0.16 −1 0.84 0.47], 60° from pointing at a bonded neighbour", "note": "This is the bulk crystal, in which the next layer stops an atom that would leave a monolayer.", "r²SCAN": 23.7}]}, {"quantity": "the energy stored in the relaxed damage that the weakest damaging kick leaves, in eV", "methods_and_checks": ["Single points in VASP, without spin, on the damage that r²SCAN's molecular dynamics left, relaxed in r²SCAN. The members' damage may be of different kinds. These energies haven't been checked against measurements."], "members": [{"member": "about 3° off [0 0 0 1], 88° from pointing at a bonded neighbour", "note": "This is the bulk crystal, in which the next layer stops an atom that would leave a monolayer.", "r²SCAN": 10.12, "PBEsol": 9.54, "RPBE": 9.55, "HSE06": 10.34}, {"member": "about 3° off [1 1 −2 0], 33° from pointing at a bonded neighbour", "note": "This is the bulk crystal, in which the next layer stops an atom that would leave a monolayer.", "r²SCAN": 10.15, "PBEsol": 9.45, "RPBE": 9.48, "HSE06": 10.32}, {"member": "about 3° off [1 0 −1 0], 57° from pointing at a bonded neighbour", "note": "This is the bulk crystal, in which the next layer stops an atom that would leave a monolayer.", "r²SCAN": 10.12, "PBEsol": 9.43, "RPBE": 9.46, "HSE06": 10.32}, {"member": "about 3° off [−1 0 1 0], 3° from pointing at a bonded neighbour", "note": "This is the bulk crystal, in which the next layer stops an atom that would leave a monolayer.", "r²SCAN": 10.98, "PBEsol": 10.24, "RPBE": 10.3, "HSE06": 11.18}, {"member": "random direction 1, along [1 −0.55 −0.45 −0.43], 45° from pointing at a bonded neighbour", "note": "This is the bulk crystal, in which the next layer stops an atom that would leave a monolayer.", "r²SCAN": 9.34, "PBEsol": 8.77, "RPBE": 8.9, "HSE06": 9.43}, {"member": "random direction 2, along [0.76 −1 0.24 −0.22], 24° from pointing at a bonded neighbour", "note": "This is the bulk crystal, in which the next layer stops an atom that would leave a monolayer.", "r²SCAN": 9.32, "PBEsol": 8.77, "RPBE": 8.89, "HSE06": 9.42}, {"member": "random direction 3, along [−0.1 −0.52 0.62 1], 77° from pointing at a bonded neighbour", "note": "This is the bulk crystal, in which the next layer stops an atom that would leave a monolayer.", "r²SCAN": 9.35, "PBEsol": 8.78, "RPBE": 8.9, "HSE06": 9.41}, {"member": "random direction 4, along [1 −0.27 −0.73 −0.74], 64° from pointing at a bonded neighbour", "note": "This is the bulk crystal, in which the next layer stops an atom that would leave a monolayer.", "r²SCAN": 9.35, "PBEsol": 8.77, "RPBE": 8.89, "HSE06": 9.42}, {"member": "random direction 5, along [0 −1 1 0.32], 63° from pointing at a bonded neighbour", "note": "This is the bulk crystal, in which the next layer stops an atom that would leave a monolayer.", "r²SCAN": 11.08, "PBEsol": 10.37, "RPBE": 10.56, "HSE06": 11.26}, {"member": "random direction 6, along [0.16 −1 0.84 0.47], 60° from pointing at a bonded neighbour", "note": "This is the bulk crystal, in which the next layer stops an atom that would leave a monolayer.", "r²SCAN": 10.91, "PBEsol": 10.18, "RPBE": 10.24, "HSE06": 11.11}], "agreement": {"margin": 0.2, "all methods": {"on_each_member's_sign": {"agree": 10, "disagree": 0}, "on_each_pair's_order": {"agree": 33, "disagree": 0, "too_close_to_tell": 12}}, "PBEsol against r²SCAN": {"on_each_member's_sign": {"agree": 10, "disagree": 0}, "on_each_pair's_order": {"agree": 33, "disagree": 0, "too_close_to_tell": 12}, "mean_difference": -0.642, "mean_absolute_difference_as_percent_of_the_mean_size": 6.4, "mean_absolute_difference_in_changes_between_members_as_percent_of_their_mean_size": 10.7}, "RPBE against r²SCAN": {"on_each_member's_sign": {"agree": 10, "disagree": 0}, "on_each_pair's_order": {"agree": 33, "disagree": 0, "too_close_to_tell": 12}, "mean_difference": -0.555, "mean_absolute_difference_as_percent_of_the_mean_size": 5.5, "mean_absolute_difference_in_changes_between_members_as_percent_of_their_mean_size": 15.0}, "HSE06 against r²SCAN": {"on_each_member's_sign": {"agree": 10, "disagree": 0}, "on_each_pair's_order": {"agree": 33, "disagree": 0, "too_close_to_tell": 12}, "mean_difference": 0.149, "mean_absolute_difference_as_percent_of_the_mean_size": 1.5, "mean_absolute_difference_in_changes_between_members_as_percent_of_their_mean_size": 8.6}}}]}